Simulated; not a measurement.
{"formula": "ZrFeZn4", "space_group": "F-43m", "property": "altermagnetism and spin splitting", "method": {"name": "r²SCAN", "program": "dft", "known_error": "Its classing of a given order agreed with a second analysis for all 137 antiferromagnets in our tests, so it is as sure as the calculated order and structure."}, "notes": ["In the calculated order, spins are opposed in half of the Fe–Fe pairs at 5.00 Å and in all at 7.07 Å. The real crystal's pattern can be another.", "The remaining notes are on the crystal's structure and ground state.", "r²SCAN puts the magnetic metals Cr, Fe and Co too low in energy beside many of their compounds, so one that has been made can seem unstable, most of all where that element is among its competing phases.", "r²SCAN can give a metal moments that are too large, or that the real one lacks, and can choose the wrong order."], "caution": "The crystal's structure or ground state is in some doubt; see the notes after the results.", "structure": {"cell": {"a": 7.068}, "sites": [["Zr", "4a", 0, 0, 0], ["Fe", "4c", 0.25, 0.25, 0.25], ["Zn", "16e", 0.6245, 0.6245, 0.6245]], "relaxed_in": "r²SCAN", "starting_structure": "a calculated one from the Alexandria database"}, "values": {"is_altermagnet": false, "largest_spin_moment_within_a_sphere_μB": 2.61}, "ground_state": {"method": "r²SCAN", "program": "dft", "energy_above_hull_meV_per_atom": 114, "magnetic_order": "antiferromagnetic"}, "notes_on_the_results": {"notes": ["It isn't an altermagnet, since a translation takes one spin's atoms to the other's, which makes the two spins' bands the same at every k-point. None of the orders that were searched is one.", "The remaining notes are on the crystal's structure and ground state.", "In its magnetic order, a distortion strains the crystal by up to 0.5%, which is averaged out in the structure that is given."]}}